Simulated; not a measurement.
{"formula": "BaLaMgNbO6", "space_group": "F-43m", "property": "lattice thermal conductivity", "of": {"temperature_K": 300}, "method": {"name": "harmonic phonons by finite displacements in r²SCAN", "program": "Our DFT code for the forces and phonopy 4.13 for the interpolation, with our own scripts for the force constants and sums", "known_error": "In our tests of r²SCAN, 11 of 136 crystals with a measured structure had an imaginary mode, and in 7 crystals whose lowest mode was at 20i to 73i cm⁻¹, VASP's lay within 9 cm⁻¹ of it."}, "notes": ["The remaining notes are on the crystal's structure and ground state.", "In a wide-gap oxide of Ti, V, Nb, Ta, Mo or W, the gap in r²SCAN is typically 0 to 15% below the measured edge of absorption, by our tests."], "caution": "Some of these results are doubtful; see the notes after them.", "structure": {"cell": {"a": 8.046}, "sites": [["Ba", "4a", 0, 0, 0], ["La", "4b", 0.5, 0.5, 0.5], ["Mg", "4c", 0.25, 0.25, 0.25], ["Nb", "4d", 0.75, 0.75, 0.75], ["O", "24g", 0.5042, 0.25, 0.25]], "relaxed_in": "r²SCAN", "starting_structure": "a calculated one from the Alexandria database"}, "values": {"conductivity_W_per_m_K": null}, "ground_state": {"method": "r²SCAN", "program": "our DFT code", "energy_above_hull_meV_per_atom": 61, "magnetic_order": "none"}, "notes_on_the_results": {"notes": ["No conductivity was calculated, since the Boltzmann equation needs every phonon to be real.", "There are imaginary modes at 8 of the 8 wavevectors that were calculated. The lowest calculated mode is 200i cm⁻¹ at Γ. It has 100% of its kinetic energy on O. O moves furthest. So the crystal would distort at 0 K, unless zero-point motion prevents it. Heat can make such a structure stable, which harmonic phonons can't show."]}, "run_times": {"this_property": ["Our DFT code, r²SCAN single point, 20 runs: from 10 s (10 atoms, 4×4×4 k-mesh) to 30 s (20 atoms, 32 k-points) on 4 vCPUs (Intel Xeon), summing to 7.7 min.", "Our DFT code, r²SCAN single point, 44 runs (40 atoms, 16 k-points): 8 to 39 s each on 16 vCPUs, summing to 15 min.", "Our DFT code, r²SCAN DFPT permittivity and Born charges with their ground state (10 atoms, 4×4×4 k-mesh, further k-points of its own for the field's response): 18 s on 4 vCPUs (Intel Xeon).", "phonopy, phonon spectrum and thermal properties from given force constants (10 atoms): 3 s on 4 vCPUs (AMD EPYC).", "phonopy, phonon density of states from given force constants (10 atoms): 3 s on 4 vCPUs (AMD EPYC).", "Together these used 4.5 vCPU-hours."]}}